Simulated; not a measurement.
{"film": "amorphous In–Ga–Zn oxide (In:Ga:Zn = 3:2:1)", "defect": "an oxygen vacancy", "method": "Plane-wave PAW DFT in VASP 6.6.1, with the potentials In_d, Ga_d_GW, Zn, O and H, at 450 eV, in a periodic amorphous cell of about 72 metal atoms, made self-consistent at the one k-point (¼, ¼, ¼). Each run begins with a rough one in PBEsol, which in a charged cell gives a BRMIX warning, as it starts from neutral atoms. Every run is a single point at a structure that r²SCAN relaxed in our DFT code, in a cell that a learned potential had quenched. A defect's structure is a minimum from a search about one site. It needn't be the lowest there, nor its charge the stable one. The cell has one defect for about 100 O, and a uniform background cancels any charge. Its O are matched to the perfect film's by the least movement, which also names any vacant site, and a distance from the defect is from the nearest of that site and its H. The O K edge is the absorption of X-rays by one O's 1s electron, in the dipole approximation, as the mean of three polarisations. The cell is made self-consistent, without spin, with a whole 1s electron or half of one taken from that O and from the cell, in the meta-GGA r²SCAN or LAK. With that density held, the empty levels are found at four special k-points. A line's energy is its level, plus the cost in total energy of the whole hole in the same functional, plus one constant for each method, which puts crystalline ZnO's highest peak at 537.6 eV, the median of seven published spectra, which span 1.1 eV. Lines are Gaussians, 1 eV wide at half height, and there are no vibrations or excitations of a second electron. Everything is for 528 to 548 eV. The edge is where the cross-section first reaches 0.25 Mb, the mean energy is weighted by it, and a peak is a maximum that stands out by 3% of the highest. An initial-state shift is the depth of r²SCAN's 1s level with no hole, less the mean in the perfect cell. For that, the levels of the half of the atoms that lie furthest from the defect are aligned with the perfect cell's. The O is the hydroxyl's, or at a vacancy the one within 4 Å whose level the vacancy changes most, up or down. It's compared with the O at the same site of the perfect film. A film's spectrum would be the mean over all its O. The initial-state shifts aren't corrected for the charged defect's periodic images or background. In, Ga and Zn count as bonded to O within 2.65, 2.35 and 2.5 Å, and to H within 2.45, 2.2 and 2.25, and H to O within 1.3.", "film's_making": "The film is modelled by 8 cubic, periodic and stoichiometric cells of 174 atoms, with no surface and no hydrogen of their own. A learned potential cooled each from a melt, at 10 K/ps from 1,900 to 700 K, at no pressure. r²SCAN relaxed the cells to zero pressure, though a cube keeps a shear stress of about 1 GPa, and aged them: it put a vacancy (neutral, and +2) or a proton at each O, or a hydride beside each metal atom, relaxed, undid that and relaxed again, and kept any form that was over 0.04 eV lower with no O–O or metal–metal bond. A wider search can still find lower ones. A sputtered or ALD film isn't made so, and its structure may differ.", "known_errors": "At three sites in r²SCAN with a whole hole, a 3×3×3 mesh in place of the four k-points changed the cross-section by 1% on average, and moved the edge and peaks by at most 0.1 eV, though a faint peak can come or go. No larger cell was tried, and no second code has repeated a spectrum.", "lab_check": "Six measured peaks of crystalline β-Ga₂O₃, In₂O₃ and Mg(OH)₂ were compared with our nearest ones. On the scale that we had fixed beforehand, from the highest peaks of ZnO and MgO, r²SCAN's with a whole hole were 1.0 eV off on average, or 30% of the peaks' spacing, which misses our bar of 15%. That matched different peaks of MgO, so after seeing the spectra we set the scale here on ZnO alone. On it the miss is 0.5 eV (15%) with a whole hole in either functional, which is no fresh test. Half a hole does as well on the oxides, but gives no separate first peak in the hydroxide. The heights weren't checked, and we found no measured spectrum of a film like these or of a defect.", "series": "O K edges: oxygen vacancies in amorphous In–Ga–Zn oxide (In:Ga:Zn = 3:2:1)", "cell": {"name": "cell 7, site 111", "atoms_with_no_defect": "In36 Ga24 Zn12 O102", "side_Å": 13.07, "film's_density_g/cm³": 6.15}, "charge": "+2", "metals_about_the_vacant_site_in_the_perfect_film": "In2Ga", "atoms_within_4_Å_of_the_defect_or_described_below,_by_their_numbers_in_this_cell,_xyz_in_Å": "the vacant site: 0.00 0.00 0.00; Ga 38: 0.06 2.00 -0.50; O 155: -0.14 0.79 -1.90; In 22: 0.15 0.31 2.34; In 19: 0.22 -1.34 -2.00; O 162: 0.79 2.06 1.22; O 116: -2.30 -1.47 0.47; O 140: 2.20 0.01 1.69; O 141: 1.82 -2.06 -0.54; O 100: 0.20 -1.82 2.37; O 157: -1.90 0.88 2.38; O 90: -1.47 3.00 -0.03; O 113: -1.82 -1.35 -2.47; In 0: 2.34 -2.05 1.71; O 91: 1.27 3.03 -1.39; Ga 44: -3.00 -1.90 -1.18; Ga 39: 3.07 1.67 1.46; In 13: -1.52 -3.03 1.71", "about_this_form": ["A wider search in r²SCAN has since found a lower form at this site and charge."], "O": "atom 155", "is": "the most changed O within 4 Å", "neighbours_(and_how_many_O_each_metal_has)": "Ga at 1.86 Å (4 O), In at 2.16 Å (5 O), In at 2.46 Å (6 O)", "from_the_defect_Å": 2.06, "in_the_perfect_film": "Ga at 2.07 Å (5 O), In at 2.13 Å (6 O), In at 2.16 Å (6 O), In at 2.27 Å (6 O)", "moved_from_there_Å": 0.59, "initial-state_shift_in_r²SCAN_eV": 0.3, "of_which_the_change_from_the_perfect_film_eV": 0.93, "absorption_in_the_perfect_film": {"cross-section_in_Mb_at_every_0.5_eV_from_528_eV": {"r²SCAN, whole hole": "0.00 0.00 0.00 0.00 0.01 0.03 0.08 0.16 0.29 0.47 0.73 0.94 0.99 0.87 0.75 0.72 0.68 0.62 0.61 0.66 0.81 0.85 0.81 0.82 0.78 0.70 0.58 0.45 0.34 0.30 0.28 0.27 0.27 0.28 0.31 0.32 0.33 0.34 0.35 0.36 0.39", "r²SCAN, half a hole": "0.00 0.00 0.00 0.01 0.03 0.07 0.12 0.20 0.31 0.49 0.70 0.87 0.92 0.87 0.86 0.84 0.78 0.72 0.70 0.81 0.93 0.92 0.97 1.05 1.02 0.94 0.80 0.63 0.50 0.41 0.35 0.32 0.33 0.36 0.37 0.37 0.38 0.38 0.39 0.40 0.41", "LAK, whole hole": "0.00 0.00 0.00 0.00 0.01 0.03 0.08 0.17 0.28 0.45 0.71 0.91 0.98 0.87 0.76 0.71 0.65 0.60 0.58 0.63 0.77 0.81 0.77 0.78 0.75 0.67 0.57 0.44 0.35 0.31 0.28 0.26 0.26 0.28 0.30 0.31 0.32 0.34 0.35 0.36 0.38"}, "peaks_in_eV_(and_Mb)": {"r²SCAN, whole hole": "533.9 (1.00), 538.3 (0.86)", "r²SCAN, half a hole": "533.9 (0.92), 539.6 (1.05)", "LAK, whole hole": "533.9 (0.98), 538.3 (0.82)"}, "edge_eV": {"r²SCAN, whole hole": 531.87, "r²SCAN, half a hole": 531.77, "LAK, whole hole": 531.87}, "mean_energy_eV": {"r²SCAN, whole hole": 538.46, "r²SCAN, half a hole": 538.69, "LAK, whole hole": 538.47}}, "absorption_with_the_defect": {"cross-section_in_Mb_at_every_0.5_eV_from_528_eV": {"r²SCAN, whole hole": "0.00 0.00 0.00 0.00 0.02 0.09 0.19 0.41 0.72 0.91 1.03 1.04 0.93 0.75 0.67 0.63 0.61 0.59 0.58 0.55 0.50 0.47 0.46 0.43 0.41 0.39 0.37 0.34 0.31 0.36 0.40 0.39 0.38 0.39 0.38 0.39 0.42 0.44 0.49 0.53 0.51", "r²SCAN, half a hole": "0.00 0.00 0.00 0.01 0.04 0.11 0.24 0.42 0.59 0.81 1.06 1.18 1.12 0.98 0.85 0.79 0.79 0.81 0.80 0.70 0.61 0.58 0.54 0.54 0.53 0.50 0.43 0.36 0.38 0.44 0.44 0.43 0.43 0.42 0.42 0.46 0.48 0.51 0.55 0.56 0.53", "LAK, whole hole": "0.00 0.00 0.00 0.01 0.04 0.13 0.22 0.45 0.76 0.89 0.96 0.98 0.91 0.78 0.70 0.63 0.57 0.55 0.54 0.52 0.48 0.44 0.43 0.41 0.39 0.37 0.36 0.33 0.30 0.35 0.40 0.38 0.36 0.38 0.38 0.39 0.41 0.44 0.49 0.53 0.51"}, "peaks_in_eV_(and_Mb)": {"r²SCAN, whole hole": "533.3 (1.05)", "r²SCAN, half a hole": "533.5 (1.19)", "LAK, whole hole": "533.3 (0.98), 543.0 (0.40)"}, "edge_eV": {"r²SCAN, whole hole": 531.19, "r²SCAN, half a hole": 531.03, "LAK, whole hole": 531.1}, "mean_energy_eV": {"r²SCAN, whole hole": 538.29, "r²SCAN, half a hole": 538.32, "LAK, whole hole": 538.24}}, "change_from_the_perfect_film_eV": {"edge": {"r²SCAN, whole hole": -0.67, "r²SCAN, half a hole": -0.75, "LAK, whole hole": -0.77}, "mean energy": {"r²SCAN, whole hole": -0.17, "r²SCAN, half a hole": -0.37, "LAK, whole hole": -0.23}}, "run_times": ["r²SCAN ground state, with core levels and field gradients, in VASP, 2 runs (173 to 174 atoms): 879 to 1,096 s each on 16 vCPUs (Intel Xeon).", "r²SCAN single point with a core hole, and its absorption at that density, in VASP, 2 runs (173 to 174 atoms): 2,888 to 3,023 s each on 16 vCPUs (AMD EPYC, Intel Xeon).", "r²SCAN single point with half a core hole, and its absorption at that density, in VASP, 2 runs (173 to 174 atoms): 2,099 to 3,008 s each on 16 vCPUs (AMD EPYC, Intel Xeon).", "LAK single point with a core hole, and its absorption at that density, in VASP, 2 runs (173 to 174 atoms): 2,377 to 2,624 s each on 16 vCPUs (AMD EPYC).", "LAK ground state, with core levels and field gradients, in VASP, 2 runs (173 to 174 atoms): 765 to 807 s each on 16 vCPUs (Intel Xeon)."]}